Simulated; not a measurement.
{"formula": "NiPdCu3", "space_group": "P-1", "property": "magnetic ground state among collinear orders", "method": {"name": "r²SCAN", "program": "dft", "known_error": "On metals of V to Ni other than oxides and halides in our tests, it told rightly whether a magnet has a net moment or is an antiferromagnet in 82 of 96, made strong magnets' net moments 14% too large on average, and gave moments to 13 of 22 that have no magnetic order. Its competing phases and elements may have used any of our builds. Put on one zero, their energies agreed within 0.13 meV per atom in nine of ten, but about one magnetic run in fifty ended in another state."}, "notes": ["The moments are spins alone, and a site's is that within a sphere whose radius is about 0.4 of its atom's shortest bond.", "Plain r²SCAN's moments in the antiferromagnetic metals that we tested were about right where the measured ones are large, but 1 to 2 μB too high where those are about 2 μB or less. Plain r²SCAN also gives moments, small or large, to many metals that have no magnetic order."], "caution": "Some of these results are doubtful; see the notes after them.", "structure": {"cell": {"a": 4.431, "b": 5.148, "c": 5.731, "alpha": 103.06, "beta": 97.8, "gamma": 105.81}, "sites": [["Ni", "2i", 0.1026, 0.452, 0.1863], ["Pd", "2i", 0.2831, 0.8423, 0.6008], ["Cu", "2i", 0.1048, 0.9473, 0.1888], ["Cu", "2i", 0.309, 0.3548, 0.6066], ["Cu", "2i", 0.5001, 0.7436, 0.9993]], "relaxed_in": "r²SCAN", "starting_structure": "a calculated one from the Alexandria database"}, "values": {"magnetic_order": "antiferromagnetic", "kind_of_order_is_decided_in_this_method": false, "net_moment_μB_per_formula_unit": 0.0, "site_moments_μB": {"Ni": [0.32, -0.32]}, "list_of_orders": [{"order": "spins opposed in all of the Ni–Ni pairs at 3.79 Å and 2/3 at 4.43 Å", "energy_meV_per_magnetic_atom": -1.4}, {"order": "no moments", "energy_meV_per_magnetic_atom": 0}]}, "ground_state": {"method": "r²SCAN", "program": "dft", "energy_above_hull_meV_per_atom": 66}, "notes_on_the_results": {"notes": ["By their coarse meshes of k-points, the list's energies can be several meV off.", "The magnetic order is undecided, since the lowest states are too close to rank with confidence. The values are for one of them. Spins are parallel out to 2.41 Å, and opposed in all of the Ni–Ni pairs at 3.79 Å and in all at 4.33 Å. The spins form alternating (−1 1 1) layers, 3.1 Å apart. Only some starts reach its moments, and DFT often gives such a metal moments that the real one lacks, so this one's may not be real.", "This is the lowest state found from 18 collinear starts. The list's distances and energies, per Ni, are from rougher runs with fewer k-points, on the structure relaxed from parallel spins. The order that ends lowest has all at 3.79 Å and all at 4.43 Å opposed. With the two compared states relaxed and with the full k-points, this state lies 1.5 meV per Ni below the state without moments."]}}